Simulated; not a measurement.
{"formula": "K2CdZnF6", "space_group": "Fm-3m", "property": "orbital make-up of the electronic states", "method": {"name": "r²SCAN, with Löwdin's projections of the states", "program": "our DFT code", "known_error": "In our tests on 61 crystals, our DFT code and VASP agreed within 0.05 eV on a centre and 1 point on a share nine times in ten, but another choice of orbitals often changes a share by 10 to 60% of itself, and typically moves a centre by 0.1 eV, or by 0.3 for an early metal's d and 0.7 for a metal's p."}, "notes": ["Our DFT code projects the states on free atoms' orbitals, made orthogonal by Löwdin's method, and our own script averages over energy, so counts and shares are approximate.", "A shell's centre is the mean energy of the middle 80% of its filled states, over all its element's atoms, and its marks are the means around their 10% and 90% points. Its count includes its share of the bonds, so a formally empty shell has one too.", "What a shell has below the lowest energy that is counted, as in the 2s bands of N, O and F, is left out, so its count can be short.", "In our tests against measurement (in arXiv:1505.05245 and arXiv:2007.11150), r²SCAN put the d states of Zn and Cd 1.6 to 3.2 eV too high.", "Energies are from the valence-band top, and states are counted down to −12 eV, or −17 for K 3p, Cd 4d and Zn 3d. A shell may have gaps between its marks, so its centre is a mean and needn't be a level. Weight in a distant band can pull a mark far out, and the centre too.", "The shares of the highest filled and the lowest empty state are means over any states that are degenerate with them. Those within 0.3 eV can differ, since a flatter band nearby can outweigh that state.", "The remaining notes are on the crystal's structure and ground state.", "The gap of a halide in r²SCAN is typically 25 to 35% too narrow, by our tests."], "caution": "Some of these results are doubtful; see the notes after them.", "values": {"filled_shells": {"K 3p": {"electrons_per_atom": 6.0, "centre_eV": -11.22, "lower_mark_eV": -11.3, "upper_mark_eV": -11.2}, "Cd 4d": {"electrons_per_atom": 9.9, "centre_eV": -5.62, "lower_mark_eV": -6.4, "upper_mark_eV": -2.7}, "Zn 3d": {"electrons_per_atom": 10.0, "centre_eV": -3.04, "lower_mark_eV": -4.6, "upper_mark_eV": -1.0}, "F 2p": {"electrons_per_atom": 5.8, "centre_eV": -2.57, "lower_mark_eV": -4.9, "upper_mark_eV": -1.5}}, "shares_within_0.3_eV_of_the_valence_band_top_percent": {"F 2p": 61, "Zn 3d": 29, "Cd 4d": 9, "the rest": 1}, "shares_within_0.3_eV_of_the_conduction_band_bottom_percent": {"F 2p": 2, "the rest": 98}, "shares_of_the_highest_filled_state_percent": {"F 2p": 62, "Zn 3d": 28, "Cd 4d": 10}, "shares_of_the_lowest_empty_state_percent": {"the rest": 100}}, "structure": {"cell": {"a": 8.421}, "sites": [["K", "8c", 0.25, 0.25, 0.25], ["Cd", "4a", 0, 0, 0], ["Zn", "4b", 0.5, 0.5, 0.5], ["F", "24e", 0.2609, 0, 0]], "relaxed_in": "r²SCAN", "starting_structure": "a calculated one from the Alexandria database"}, "ground_state": {"method": "r²SCAN", "program": "our DFT code", "energy_above_hull_meV_per_atom": 10, "magnetic_order": "none"}, "notes_on_the_results": {"notes": ["The highest energy at which K 3p holds most of the states is −11.14 eV, and the next band begins 4.45 eV above that.", "The rest of the states lies in shells that aren't named, such as most elements' outer s, or in no orbital, as between the atoms. At the conduction-band bottom it is so large that the named shells are a poor description. Most metals' empty p shells aren't projected on, so their neighbours' counts and shares take in part of that weight."]}, "run_times": {"this_property": ["Our DFT code, r²SCAN single point with density of states (10 atoms, 5×5×5 k-mesh, 12×12×12 k-mesh for the density of states): 7 s on 16 vCPUs (Intel Xeon)."]}}